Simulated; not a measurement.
{"formula": "Zr3MnSi2", "space_group": "Pnma", "property": "relaxed structure and formation energy", "method": {"name": "r²SCAN", "program": "dft", "known_error": "On magnetic metals in our tests, it missed measured formation enthalpies by 0.08 eV per atom and volumes by 2% on average. Its competing phases and elements may have used any of our builds. Put on one zero, their energies agreed within 0.13 meV per atom in nine of ten, but about one magnetic run in fifty ended in another state."}, "notes": ["The hull is built from a list of measured and predicted phases of these elements, in the same method. Most of those were relaxed by a learned potential and then loosely by DFT, which in a few left the potential's cell as it was.", "In our tests the cohesive energies of 22 transition metals missed by 0.4 eV per atom on average, and a compound carries its elements' errors in proportion.", "The states at the Fermi level are averaged over about 0.1 eV.", "A label such as Zr1 counts that element's sites, in the structure's order.", "The formation energy is relative to ω-Zr (lower in r²SCAN than its usual form), antiferromagnetic δ-Mn (lower in r²SCAN than its usual form) and diamond Si.", "Our list of phases has no other structure of this formula, so none was compared.", "r²SCAN can give a metal moments that are too large, or that the real one lacks, and can choose the wrong order."], "caution": "Some of these results are doubtful; see the notes after them.", "structure": {"cell": {"a": 10.816, "b": 4.049, "c": 9.866}, "sites": [["Zr", "4c", 0.0433, 0.25, 0.1363], ["Zr", "4c", 0.2263, 0.25, 0.8182], ["Zr", "4c", 0.3424, 0.25, 0.103], ["Mn", "4c", 0.1012, 0.25, 0.427], ["Si", "4c", 0.3215, 0.25, 0.5125], ["Si", "4c", 0.4912, 0.25, 0.8307]], "relaxed_in": "r²SCAN", "before_relaxation": {"source": "a guess, made by putting other elements into a known structure and scaling its cell", "space_group": "Pnma", "cell": {"a": 10.731, "b": 3.885, "c": 10.433}, "sites": [["Zr", "4c", 0.0469, 0.25, 0.121], ["Zr", "4c", 0.206, 0.25, 0.8082], ["Zr", "4c", 0.3777, 0.25, 0.0685], ["Mn", "4c", 0.1365, 0.25, 0.3643], ["Si", "4c", 0.3077, 0.25, 0.507], ["Si", "4c", 0.4751, 0.25, 0.8143]]}}, "values": {"formation_energy_eV_per_atom": -0.674, "energy_above_hull_meV_per_atom": 123, "cohesive_energy_eV_per_atom": 5.61, "band_gap_eV": 0.0, "states_at_fermi_level_per_eV_per_atom": 0.56, "unenhanced_sommerfeld_coefficient_mJ_per_K2_per_mol_of_atoms": 1.32, "density_g_per_cm3": 5.92, "volume_Å3_per_atom": 18.0, "magnetic_order": "antiferromagnetic", "kind_of_order_is_decided_in_this_method": true, "net_moment_μB_per_formula_unit": 0.0, "dimensions_of_bonding": 3, "is_polar": false, "nearest_neighbours_Å": {"Mn–Si": 2.45, "Zr–Mn": 2.74, "Zr–Si": 2.78}, "neighbours": {"Zr1": "5 Si (2 at 2.78 and 3 at 2.81 Å), 1 Mn at 2.94 Å and 9 Zr at 3.25 to 3.71 Å", "Zr2": "5 Si at 2.84 to 3.19 Å, 2 Mn at 2.95 Å and 8 Zr (3 at 3.03 to 3.08 and 5 at 3.58 to 3.71 Å)", "Zr3": "3 Mn (2 at 2.74 and 1 at 2.82 Å), 5 Si (2 at 2.79, 2 at 2.83 and 1 at 3.13 Å) and 5 Zr at 3.03 to 3.37 Å", "Mn": "4 Si (2 at 2.45, 1 at 2.53 and 1 at 2.67 Å) and 6 Zr at 2.74 to 2.95 Å", "Si1": "1 Mn at 2.53 Å and 8 Zr (7 at 2.78 to 2.84 and 1 at 3.19 Å)", "Si2": "3 Mn (2 at 2.45 and 1 at 2.67 Å) and 7 Zr at 2.79 to 3.13 Å"}, "shortest_distances_of_other_pairs_Å": {"Mn–Mn": 3.31, "Si–Si": 3.64}, "lowest_mixture_of_other_formulas": [{"formula": "Zr2Si", "space_group": "I4/mcm", "share_of_atoms": 0.5, "formation_energy_eV_per_atom": -0.827, "structure_is_from": "the Materials Project"}, {"formula": "ZrMnSi", "space_group": "Pnma", "share_of_atoms": 0.5, "formation_energy_eV_per_atom": -0.768, "structure_is_from": "the Materials Project"}], "energy_above_that_mixture_meV_per_atom": 123}, "notes_on_the_results": {"notes": ["DFT reaches this structure both by itself and after a learned potential has taken the relaxation's first steps. No distortion of lower symmetry was looked for, except any that an order of spins or orbitals brings, so the crystal may be unstable against one.", "The crystal's relaxation moved far from the starting structure."]}, "run_times": {"relaxation_and_ground_state": ["The learned potential PET-OMat, first guess at the structure, which DFT may not use (24 atoms): 9 s on 4 vCPUs (Intel Xeon).", "r²SCAN single point, 3 runs (24 atoms): from 55 s (84 k-points, light settings) to 63 s (24 k-points, spin-polarised) on 4 vCPUs (Intel Xeon), summing to 2.9 min.", "r²SCAN single point, 16 runs (spin-polarised): from 18 s (24 atoms, 84 k-points, light settings) to 2.2 min (48 atoms, 120 k-points) on 16 vCPUs (Intel Xeon), summing to 14 min.", "r²SCAN relaxation, 4 runs (spin-polarised): from 70 s (24 atoms, 32 k-points, 11 steps) to 2.6 min (24 atoms, 90 k-points, 11 steps) on 16 vCPUs (Intel Xeon), summing to 8.6 min.", "r²SCAN single point with band energies (24 atoms, 240 k-points, bands at 159 k-points, spin-polarised): 4.1 min on 16 vCPUs (Intel Xeon).", "Together these used 7.2 vCPU-hours."]}}